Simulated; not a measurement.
{"formula": "MoSe2", "space_group": "R3m", "property": "point defect", "of": {"defect": "Fe on Mo's site"}, "method": {"name": "HSE06 supercell at one k-point, with the atoms held where r²SCAN+rVV10 left them after a search in PBEsol, and corrected for its size", "program": "VASP 6.6.1, with our DFT code for the band gap and the permittivities, and pydefect 0.10.1 for the correction", "known_error": "Twelve levels of V to Ni in five semiconductors, none an oxide or halide, lay 0.2 eV too near the valence band on average and up to 0.75."}, "notes": ["Charges from +2 to −4 were calculated, in a supercell of 48 atoms whose images lie 10.1 Å apart. There, at one mean-value k-point, away from Γ, VASP relaxed 31 defect structures with PBEsol, and then, with r²SCAN+rVV10, the best at each charge that the defect held. A relaxation stops, often at its first step in the second functional, once it is predicted to gain under 4 meV more in the first or 8 meV in the second, and that gain is counted. One that runs out of steps may have up to 50 meV left. The size correction (after Kumagai and Oba) uses a static permittivity of 6.9 to 16.4 by axis.", "VASP then ran HSE06 on six of the defect's structures and on the perfect cell, with the atoms held. Those are the states that were stable in r²SCAN or might become so, and the hybrid hasn't tested any other charge. The valence-band top is the perfect cell's highest level, moved by r²SCAN's step from its k-point to the true top, and the gap of 1.4 eV is HSE06's by our DFT code.", "Where Fe has a partly filled d or f shell, its levels are less sure, since its structures and spins are r²SCAN's, and a hybrid too can misplace such a shell.", "Only the nearest neighbours are listed, so longer bonds may be left out."], "caution": "Some of these results are doubtful; see the notes after them.", "values": {"host_band_gap_eV": 1.41}, "structure": {"cell": {"a": 3.308, "c": 19.602}, "sites": [["Mo", "3a", 0, 0, 0], ["Se", "3a", 0, 0, 0.2489], ["Se", "3a", 0, 0, 0.4178]], "relaxed_in": "r²SCAN+rVV10", "starting_structure": "a calculated one from the Open Quantum Materials Database"}, "ground_state": {"method": "r²SCAN+rVV10", "program": "our DFT code", "energy_above_hull_meV_per_atom": 0, "magnetic_order": "none"}, "notes_on_the_results": {"notes": ["As the Fermi level rises through the gap, the defect's charge goes from +1 to 0, then −1, then −2, then −3. (+1/0) lies 0.37 eV above the valence-band top and 1.04 eV below the conduction-band bottom. (0/−1) lies 0.55 eV above the valence-band top and 0.86 eV below the conduction-band bottom. (−1/−2) lies 0.87 eV above the valence-band top and 0.54 eV below the conduction-band bottom. (−2/−3) lies 0.99 eV above the valence-band top and 0.42 eV below the conduction-band bottom.", "Counting from the valence-band top, the study from r²SCAN+rVV10's energies, in the same gap, has (+1/0) at 0.33 eV; (0/−1) at 0.63 eV; (−1/−2) at 1.08 eV; (−2/−3) at 1.25 eV.", "At a charge of −2, with four unpaired electrons and 70% of the atoms' spin on one Fe, it has 6 Se at 2.39 to 2.54 Å, where Mo had 6 Se at 2.53 Å. At a charge of −3, with five unpaired electrons and 74% of the atoms' spin on one Fe, it has 6 Se at 2.53 Å, where Mo had 6 Se at 2.53 Å. At a charge of −1, with three unpaired electrons and 58% of the atoms' spin on one Fe, it has 6 Se at 2.42 Å, where Mo had 6 Se at 2.53 Å. At a charge of 0, with two unpaired electrons and 54% of the atoms' spin on one Fe, it has 6 Se at 2.41 Å, where Mo had 6 Se at 2.53 Å. At a charge of +1, with one unpaired electron and 43% of the atoms' spin on one Fe, it has 6 Se at 2.40 to 2.43 Å, where Mo had 6 Se at 2.53 Å.", "The charges 0 and −2 are stable by 0.09 eV at most, which is within this method's error, so they may not all be stable.", "The remaining notes are on the crystal's structure and ground state.", "At its size, the gap in r²SCAN+rVV10 is typically 20 to 40% too narrow, by our tests, and can be under half the real one."]}, "run_times": {"this_property": ["Our DFT code, r²SCAN single point, 2 runs (3 atoms): 2 s (196 k-points) and 3 s (722 k-points) on 4 vCPUs (AMD EPYC).", "Our DFT code, r²SCAN single point with band energies, 4 runs (3 atoms): from 3 s (196 k-points, bands at 19 k-points) to 4 s (432 k-points, bands at 4 k-points) on 4 vCPUs (AMD EPYC), summing to 14 s.", "Our DFT code, HSE06 single point with band energies (3 atoms, 256 k-points, bands at 4 k-points): 20 s on 16 vCPUs (AMD EPYC).", "Our DFT code, r²SCAN DFPT Γ-point phonons, permittivity and Born charges with their ground state (3 atoms, 256 k-points, 256-point k-mesh for the density and further k-points of its own for the field's response): 13 s on 4 vCPUs (AMD EPYC).", "pydefect, finite-size charge corrections, 38 runs: 2 to 4 s each on 4 vCPUs (AMD EPYC), summing to 1.7 min.", "Its runs, timed or not, include those on the perfect crystal, and the semilocal search for the defect's structures."]}}